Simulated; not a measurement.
{"material": "amorphous SiO₂/largely crystalline HfO₂ with an oxide layer of 75% Ti and 25% Dy", "family": "dipole layers between amorphous silica and largely crystalline hafnia", "design": {"dopant": "Dy", "codopant": "Ti", "share": 75}, "added_cations_1e14_per_cm2": {"Dy": 1.81, "Ti": 5.44}, "method": "Learned potentials made this structure. NEP89 quenched the two films, and PET-MAD relaxed them, and then, with every mass set to 25 u, melted the middle of the stack at 5000 K, held it at 3200 K for 4.5 ps, cooled it to 1400 K in 9 ps and then to 100 K, and relaxed it. r²SCAN in our DFT code at 500 eV (PAW, Γ point, dipole correction) then relaxed it for up to 12 steps, towards 0.12 eV/Å. Atoms tagged 0 stayed where the potentials put them, and those tagged 2 moved as one body. The undoped stacks' and crystalline oxides' values were calculated beforehand in our DFT code, with the same PAW files. A threshold shift is the vacuum step of a blank, which is the same stack with a layer of HfO₂, less this stack's. The learned potential is poor for open 4f shells, so it melted Y in place of Dy, and only the DFT relaxation tells the two apart. There Dy is trivalent, with its 4f electrons held in the core, so their levels are left out of the gap.", "check_against_measurements": "This method missed its check: for six elements, differences between mean shifts were 0.32 V off, where 0.25 was allowed and predicting no change gives 0.44. That supports a large change's direction, and not its size. The other quantities are unchecked. Measured with Dy alone, in other stacks: about −0.25 V from a 1 nm cap, of which an unknown share reached the interface (Van Elshocht et al., Journal of Vacuum Science and Technology B 27, 209, 2009). Measured with Ti alone, in other stacks: about +0.25 V for 1 nm of its oxide (Maeng et al., Applied Physics Letters 96, 082905, 2010).", "limits": "There is no silicon channel, gate metal or fixed charge, and the layer was put at the interface by hand. The potentials have no explicit long-range electrostatics. PET-MAD's energies favour large dipoles more than r²SCAN's do, so it probably exaggerates differences between layers. The slab's free faces can set its gap. The melt's height is fixed by an assumed volume for each oxide, which the added thickness mostly repeats.", "note": "This is one small glass. Its step scatters from glass to glass by 0.6 to 1.2 V, depending on the layer, so only the mean of many is a prediction. A state's shares are as our DFT code divides it among the atoms, and another division would give other shares.", "caution": "Some of these results are doubtful; see the notes after them.", "zero_of_the_shifts": "The blank only adds HfO₂ to HfO₂, which should shift nothing, yet its vacuum step lies 0.26 ± 0.05 V from that of the stack with no layer, for an unknown cause. So the zero of these shifts is unsure by about that much, and those from the blank were mostly more negative than the measured ones. This layer's mean shift is negative from the blank and positive from the stack with no layer, so the calculation doesn't show which way it moves a threshold.", "threshold_shift_of_all_cells_V": {"mean": -0.011, "standard_error": 0.064, "cells": 127, "mean_from_the_stack_with_no_layer": 0.257}, "r2SCAN": {"vacuum_step_hafnia_less_silica_eV": -1.492, "slab_gap_eV": 3.105, "highest_filled_state_shares": {"Si": 0.02, "O": 0.95, "Hf": 0.0, "Ti": 0.01, "Dy": 0.03}, "lowest_empty_state_shares": {"Si": 0.0, "O": 0.25, "Hf": 0.04, "Ti": 0.7, "Dy": 0.01}, "threshold_shift_V": -0.016, "largest_force_left_eV_per_angstrom": 0.071, "dopants": {"Dy": {"effective_coordination_number": 5.07, "oxygen_bond_angstrom": 2.256, "share_of_its_oxygens_on_Si": 0.36, "share_of_its_oxygens_on_Hf": 0.55}, "Ti": {"effective_coordination_number": 4.7, "oxygen_bond_angstrom": 1.896, "share_of_its_oxygens_on_Si": 0.25, "share_of_its_oxygens_on_Hf": 0.75}}, "Si_O_Si_bridges": 42, "oxygens_on_one_Si": 12, "O_O_bonds": 0}, "structure_from_the_learned_potentials": {"cell_angstrom": [10.5, 10.5, 29.0], "elements": "Si O O O O O O Si O Si O O Si O Si Si O O O O O O O Si O Si Si Si O Si O O Si O Si O O O Si Si O O O O O O Si Si O O O O O O Si Si O O O O O Si Si O O O O Si O Si O Si O Hf Hf O Hf Hf Hf O O Hf Hf O O Hf Hf O Hf O O O O O O O Hf O Hf Hf O O O Hf O O O O O O Hf O O Hf O O O Hf O O O Hf O O O Hf O Hf O O O O O O O Hf Hf O Hf Hf O O O O Ti O O O O O O O Dy Ti Ti O O Dy Ti O O Ti O Ti O O O", "tags": "00010101010100010110011010101001110000010110100111100011001011001011111012222121222122121121212221111221221122111111122222211221112121211221211111111111111111111111111", "positions_angstrom": [[4.192, 7.309, 6.326], [10.113, 2.678, 7.002], [5.676, 0.878, 5.204], [2.686, 2.574, 11.129], [7.445, 2.252, 6.71], [6.603, 9.884, 12.308], [2.158, 2.069, 6.481], [6.618, 8.499, 11.457], [2.629, 6.923, 6.099], [0.687, 2.465, 15.005], [1.363, 6.406, 8.427], [2.243, 7.575, 10.525], [7.486, 5.762, 8.661], [6.693, 7.176, 8.548], [5.198, 10.013, 6.023], [9.112, 9.161, 10.144], [8.448, 8.192, 6.46], [7.707, 5.037, 10.084], [0.75, 6.025, 13.393], [10.499, 6.681, 6.059], [5.989, 3.708, 5.336], [4.296, 3.064, 13.183], [0.002, 8.518, 9.606], [3.377, 1.341, 7.276], [1.818, 9.871, 17.894], [1.363, 6.176, 6.799], [9.394, 1.515, 10.334], [5.959, 2.256, 6.086], [8.173, 8.167, 10.999], [1.162, 3.162, 7.162], [6.44, 9.789, 7.044], [9.077, 4.788, 12.354], [0.884, 7.169, 9.795], [2.847, 7.55, 14.432], [8.837, 1.728, 7.307], [5.156, 6.067, 5.967], [8.263, 9.516, 8.863], [6.666, 4.734, 7.706], [5.213, 7.354, 9.164], [9.94, 6.134, 12.402], [4.788, 8.552, 5.42], [6.545, 4.05, 12.169], [4.521, 6.342, 10.219], [4.737, 2.256, 7.186], [9.238, 0.037, 10.991], [1.644, 3.34, 8.718], [6.424, 5.077, 6.112], [5.876, 3.292, 13.447], [6.647, 1.872, 13.524], [1.765, 2.572, 13.747], [9.67, 3.96, 18.304], [8.926, 6.031, 7.977], [8.643, 1.626, 8.914], [3.774, 10.405, 6.692], [2.981, 2.21, 12.716], [7.961, 4.106, 11.404], [4.245, 7.67, 7.924], [7.83, 5.786, 5.612], [5.617, 8.601, 10.176], [1.404, 4.589, 6.476], [2.511, 5.234, 15.028], [2.328, 6.158, 13.714], [8.938, 6.659, 6.467], [8.978, 0.225, 6.695], [10.159, 1.249, 14.792], [2.813, 1.052, 8.774], [10.49, 6.348, 10.897], [1.967, 2.115, 9.752], [0.498, 1.605, 10.188], [3.531, 7.04, 11.335], [3.132, 5.838, 12.361], [8.029, 9.513, 7.252], [10.047, 6.471, 17.709], [9.658, 1.348, 23.369], [4.41, 9.181, 22.268], [0.911, 7.742, 23.792], [6.159, 1.346, 23.37], [0.912, 2.874, 18.386], [9.658, 6.597, 23.368], [4.383, 9.648, 19.95], [2.66, 8.064, 21.976], [7.908, 9.184, 22.271], [2.659, 6.594, 23.365], [3.107, 7.152, 17.486], [0.906, 5.301, 23.735], [0.909, 3.93, 22.266], [6.328, 5.591, 19.598], [7.904, 5.304, 23.742], [2.393, 0.133, 19.705], [9.447, 1.408, 17.905], [7.91, 2.496, 23.795], [6.373, 7.281, 12.511], [6.159, 2.816, 21.98], [4.421, 6.77, 19.839], [7.91, 7.745, 23.796], [4.408, 7.742, 23.794], [7.907, 3.934, 22.269], [7.978, 1.418, 19.998], [9.777, 5.639, 19.564], [6.398, 0.14, 19.748], [7.922, 9.437, 20.202], [2.659, 2.814, 21.974], [4.407, 2.493, 23.794], [4.752, 8.172, 18.333], [7.904, 0.054, 23.744], [9.647, 0.094, 21.784], [4.453, 4.8, 16.68], [3.293, 0.626, 12.73], [0.911, 2.492, 23.793], [2.654, 0.09, 21.783], [2.666, 5.609, 19.654], [0.826, 9.425, 20.202], [7.941, 9.196, 14.66], [4.347, 3.193, 17.994], [0.01, 3.877, 15.373], [4.546, 4.103, 19.87], [6.337, 9.579, 18.034], [0.909, 9.18, 22.267], [9.658, 8.068, 21.98], [6.154, 0.093, 21.784], [0.906, 0.051, 23.737], [4.409, 3.931, 22.267], [2.656, 5.34, 21.782], [4.326, 1.708, 16.397], [2.48, 4.222, 18.142], [6.159, 6.594, 23.368], [6.153, 5.343, 21.782], [7.99, 2.784, 18.552], [5.984, 1.667, 18.349], [8.025, 6.554, 19.767], [4.409, 0.051, 23.739], [0.367, 8.168, 16.07], [6.16, 8.067, 21.98], [0.773, 1.451, 19.794], [9.646, 5.344, 21.783], [7.28, 7.391, 14.243], [9.625, 0.094, 19.638], [9.658, 2.818, 21.98], [2.659, 1.344, 23.367], [3.582, 9.493, 13.753], [4.408, 5.3, 23.738], [9.65, 9.257, 18.097], [3.042, 1.71, 18.631], [0.957, 4.233, 20.14], [0.535, 8.105, 17.818], [5.419, 6.785, 15.296], [9.104, 7.066, 13.432], [2.277, 10.268, 15.103], [4.164, 9.696, 16.99], [1.474, 2.045, 16.485], [7.918, 6.057, 15.66], [6.576, 4.174, 17.84], [9.36, 10.32, 16.101], [2.73, 0.474, 16.626], [6.312, 5.274, 16.252], [6.025, 6.705, 17.847], [7.795, 4.051, 20.127], [10.124, 5.953, 15.593], [3.687, 6.336, 15.956], [7.245, 0.764, 15.914], [3.95, 8.329, 12.192], [6.825, 0.155, 13.963], [5.263, 10.067, 14.709], [5.661, 0.408, 16.729], [1.098, 6.807, 19.53], [8.621, 2.644, 11.183], [6.204, 4.12, 14.814]]}, "structure_after_r2SCAN": {"cell_angstrom": [10.5, 10.5, 29.0], "elements": "Si O O O O O O Si O Si O O Si O Si Si O O O O O O O Si O Si Si Si O Si O O Si O Si O O O Si Si O O O O O O Si Si O O O O O O Si Si O O O O O Si Si O O O O Si O Si O Si O Hf Hf O Hf Hf Hf O O Hf Hf O O Hf Hf O Hf O O O O O O O Hf O Hf Hf O O O Hf O O O O O O Hf O O Hf O O O Hf O O O Hf O O O Hf O Hf O O O O O O O Hf Hf O Hf Hf O O O O Ti O O O O O O O Dy Ti Ti O O Dy Ti O O Ti O Ti O O O", "tags": "00010101010100010110011010101001110000010110100111100011001011001011111012222121222122121121212221111221221122111111122222211221112121211221211111111111111111111111111", "positions_angstrom": [[4.192, 7.309, 6.326], [10.113, 2.678, 7.002], [5.676, 0.878, 5.204], [2.694, 2.462, 11.13], [7.445, 2.252, 6.71], [6.654, 9.715, 12.354], [2.158, 2.069, 6.481], [6.651, 8.366, 11.46], [2.629, 6.923, 6.099], [0.698, 2.158, 14.948], [1.363, 6.406, 8.427], [2.216, 7.465, 10.591], [7.486, 5.762, 8.661], [6.693, 7.176, 8.548], [5.198, 10.013, 6.023], [9.115, 9.127, 10.134], [8.448, 8.192, 6.46], [7.692, 5.003, 10.074], [0.763, 5.814, 13.309], [10.499, 6.681, 6.059], [5.989, 3.708, 5.336], [4.299, 2.875, 13.178], [0.016, 8.486, 9.626], [3.377, 1.341, 7.276], [1.833, 9.559, 17.807], [1.363, 6.176, 6.799], [9.396, 1.475, 10.326], [5.959, 2.256, 6.086], [8.199, 8.091, 10.958], [1.162, 3.162, 7.162], [6.44, 9.789, 7.044], [8.996, 4.741, 12.36], [0.869, 7.12, 9.805], [2.88, 7.322, 14.368], [8.837, 1.728, 7.307], [5.156, 6.067, 5.967], [8.263, 9.516, 8.863], [6.666, 4.734, 7.706], [5.213, 7.354, 9.164], [9.934, 6.038, 12.358], [4.788, 8.552, 5.42], [6.502, 3.88, 12.105], [4.525, 6.272, 10.149], [4.737, 2.256, 7.186], [9.242, -0.002, 10.986], [1.644, 3.34, 8.718], [6.424, 5.077, 6.112], [5.882, 3.106, 13.397], [6.66, 1.696, 13.517], [1.771, 2.297, 13.7], [9.73, 3.558, 18.258], [8.926, 6.031, 7.977], [8.643, 1.626, 8.914], [3.774, 10.405, 6.692], [3.008, 2.008, 12.684], [7.926, 4.038, 11.372], [4.245, 7.67, 7.924], [7.83, 5.786, 5.612], [5.628, 8.558, 10.205], [1.404, 4.589, 6.476], [2.521, 4.984, 14.924], [2.34, 5.953, 13.642], [8.938, 6.659, 6.467], [8.978, 0.225, 6.695], [10.184, 0.929, 14.728], [2.813, 1.052, 8.774], [10.449, 6.25, 10.844], [1.96, 2.092, 9.74], [0.492, 1.57, 10.152], [3.538, 6.879, 11.306], [3.157, 5.643, 12.291], [8.029, 9.513, 7.252], [10.189, 6.063, 17.609], [9.738, 0.91, 23.292], [4.49, 8.743, 22.191], [0.992, 7.304, 23.716], [6.239, 0.908, 23.293], [0.985, 2.484, 18.36], [9.738, 6.159, 23.291], [4.461, 9.233, 19.873], [2.74, 7.627, 21.899], [7.988, 8.746, 22.194], [2.74, 6.156, 23.288], [3.161, 6.861, 17.408], [0.986, 4.864, 23.658], [0.989, 3.493, 22.19], [6.412, 5.182, 19.538], [7.984, 4.866, 23.664], [2.458, -0.248, 19.632], [9.545, 1.002, 17.85], [7.99, 2.058, 23.718], [6.442, 7.099, 12.461], [6.24, 2.379, 21.903], [4.496, 6.383, 19.747], [7.99, 7.308, 23.719], [4.488, 7.305, 23.717], [7.988, 3.496, 22.192], [8.062, 1.0, 19.902], [9.894, 5.241, 19.484], [6.482, -0.267, 19.681], [7.996, 9.019, 20.124], [2.739, 2.376, 21.897], [4.487, 2.055, 23.717], [4.823, 7.812, 18.252], [7.984, -0.383, 23.667], [9.727, -0.343, 21.707], [4.488, 4.525, 16.629], [3.366, 0.431, 12.674], [0.992, 2.055, 23.716], [2.735, -0.348, 21.706], [2.76, 5.214, 19.607], [0.919, 9.016, 20.123], [7.95, 8.964, 14.697], [4.402, 2.859, 17.904], [-0.004, 3.561, 15.287], [4.604, 3.714, 19.811], [6.412, 9.213, 17.942], [0.99, 8.743, 22.19], [9.738, 7.631, 21.903], [6.234, -0.344, 21.707], [0.986, -0.386, 23.66], [4.489, 3.494, 22.19], [2.736, 4.902, 21.705], [4.377, 1.406, 16.351], [2.548, 3.856, 18.078], [6.239, 6.156, 23.292], [6.233, 4.905, 21.705], [8.044, 2.375, 18.463], [6.012, 1.296, 18.335], [8.128, 6.106, 19.684], [4.49, -0.386, 23.662], [0.402, 7.851, 15.98], [6.24, 7.63, 21.903], [0.843, 1.046, 19.761], [9.727, 4.906, 21.706], [7.308, 7.186, 14.22], [9.705, -0.319, 19.566], [9.739, 2.381, 21.903], [2.739, 0.907, 23.29], [3.643, 9.302, 13.708], [4.489, 4.863, 23.661], [9.712, 8.84, 18.039], [3.075, 1.354, 18.561], [1.038, 3.817, 20.072], [0.612, 7.726, 17.718], [5.444, 6.575, 15.282], [9.166, 6.99, 13.414], [2.314, 10.003, 15.045], [4.204, 9.401, 16.972], [1.506, 1.744, 16.411], [7.956, 5.82, 15.592], [6.62, 3.797, 17.744], [9.45, 9.974, 16.056], [2.772, 0.178, 16.584], [6.37, 5.02, 16.239], [6.131, 6.344, 17.799], [7.809, 3.599, 20.049], [10.146, 5.637, 15.477], [3.725, 6.044, 15.868], [7.317, 0.537, 15.931], [4.028, 8.134, 12.172], [6.891, -0.01, 13.993], [5.32, 9.845, 14.702], [5.716, 0.092, 16.703], [1.183, 6.396, 19.496], [8.642, 2.602, 11.182], [6.223, 3.941, 14.748]]}, "notes_on_the_results": {"known_limit": "Where our DFT code holds a lanthanide's 4f shell in the core, it uses pslibrary's PAW files with an added f projector. That projector was set by agreement with VASP, so a repeat in VASP isn't wholly independent. "}, "run_times": ["melt and quench of 2 cells with the learned potential PET-MAD, 64 runs (167 atoms): 2,048 to 5,146 s each on 4 vCPUs (AMD EPYC, Intel Xeon).", "r²SCAN relaxation in our DFT code, 127 runs (167 atoms): 100 to 1,174 s each on 16 vCPUs (AMD EPYC, Intel Xeon).", "HSE06 single point in our DFT code, 4 runs (167 atoms): 507 to 1,115 s each on 16 vCPUs (AMD EPYC, Intel Xeon)."]}